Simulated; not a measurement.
{"formula": "Na3Tl3MgCl8", "space_group": "R-3m", "property": "relaxed structure and formation energy", "method": {"name": "r²SCAN+rVV10", "program": "our DFT code"}, "notes": ["A learned potential took the relaxation's first steps, and DFT finished it. No distortion of lower symmetry was looked for, except any that an order of spins or orbitals brings, so the crystal may be unstable against one.", "The values with spin–orbit coupling rest on a further run, with no atom moved. All the others leave it out. In our tests on six compounds, our DFT code and VASP differed by 0.01 eV per atom on average in the coupling's effect on the formation energy.", "The hull is built from a list of measured and predicted phases of these elements, in the same method. Most of those were relaxed by a learned potential and then loosely by DFT, which in a few left the potential's cell as it was.", "Without spin–orbit coupling, which lowers free atoms of Tl, Pb, Bi and Po, the cohesive energy is too high.", "A label such as Cl1 counts that element's sites, in the structure's order.", "The formation energy is relative to bcc Na, hcp Tl, hcp Mg and Cl₂ molecules.", "Our list of phases has no other structure of this formula, so none was compared.", "Without spin–orbit coupling, the gap in r²SCAN+rVV10 of a halide of Tl or Pb is typically about 10% too narrow.", "With spin–orbit coupling a gap in r²SCAN+rVV10 is usually too narrow, so it needn't be nearer the real one than the gap without."], "structure": {"cell": {"a": 7.976, "c": 22.165}, "sites": [["Na", "9d", 0.5, 0, 0.5], ["Tl", "9e", 0.5, 0, 0], ["Mg", "3b", 0, 0, 0.5], ["Cl", "6c", 0, 0, 0.2359], ["Cl", "18h", 0.152, 0.848, 0.5644]], "relaxed_in": "r²SCAN+rVV10", "before_relaxation": {"source": "a calculated one from the Alexandria database", "space_group": "R-3m", "cell": {"a": 8.23, "c": 22.285}, "sites": [["Na", "9d", 0.5, 0, 0.5], ["Tl", "9e", 0.5, 0, 0], ["Mg", "3b", 0, 0, 0.5], ["Cl", "6c", 0, 0, 0.2364], ["Cl", "18h", 0.1495, 0.8505, 0.5641]]}}, "values": {"formation_energy_eV_per_atom": -1.76, "energy_above_hull_meV_per_atom": 40, "cohesive_energy_eV_per_atom": 3.28, "band_gap_eV": 3.21, "gap_is_direct": false, "least_direct_gap_eV": 3.63, "density_g_per_cm3": 4.04, "volume_Å3_per_atom": 27.14, "magnetic_order": "none", "formation_energy_with_spin_orbit_eV_per_atom": -1.724, "band_gap_with_spin_orbit_eV": 3.05, "least_direct_gap_with_spin_orbit_eV": 3.42, "dimensions_of_bonding": 3, "is_polar": false, "nearest_neighbours_Å": {"Mg–Cl": 2.54, "Na–Cl": 2.77, "Tl–Cl": 3.16}, "neighbours": {"Na": "6 Cl (2 at 2.77 and 4 at 2.80 Å) [NaCl₆ octahedron, angles 78 to 102°]", "Tl": "6 Cl (2 at 3.16 and 4 at 3.17 Å)", "Mg": "6 Cl at 2.54 Å [MgCl₆ octahedron]", "Cl1": "3 Na at 2.77 Å and 3 Tl at 3.16 Å", "Cl2": "1 Mg at 2.54 Å, 2 Na at 2.80 Å and 2 Tl at 3.17 Å"}, "shortest_distances_of_other_pairs_Å": {"Na–Na": 3.99, "Na–Mg": 3.99, "Tl–Tl": 3.99}, "lowest_mixture_of_other_formulas": [{"formula": "NaCl", "space_group": "Fm-3m", "share_of_atoms": 0.4, "formation_energy_eV_per_atom": -2.147, "structure_is_from": "the Materials Project"}, {"formula": "TlMgCl3", "space_group": "Pnma", "share_of_atoms": 0.333, "formation_energy_eV_per_atom": -1.85, "structure_is_from": "OQMD"}, {"formula": "TlCl", "space_group": "Pm-3m", "share_of_atoms": 0.267, "formation_energy_eV_per_atom": -1.214, "structure_is_from": "the Materials Project"}], "energy_above_that_mixture_meV_per_atom": 40}, "notes_on_the_results": {"notes": ["Through its 6 Cl, Na shares edges with 4 Na, 4 Tl and 2 Mg, and corners with 6 Tl. Through its 6 Cl, Tl shares edges with 4 Na, 4 Tl and 2 Mg, and corners with 6 Na. Through its 6 Cl, Mg shares edges with 6 Na and 6 Tl.", "No moments survive from a start with parallel spins.", "The band gap is indirect, from the zone-boundary point k = (0, 0, 1.5) to Γ. The least direct gap lies at the zone-boundary point k = (0, 0, 1.5). Here k is in the reciprocal axes of the conventional cell."], "on_the_method": {"known_error": "On compounds with a large volume per atom in our tests, it missed measured formation enthalpies by 0.06 eV per atom and volumes by 1.7% on average. Its competing phases and elements may have used any of our builds. Put on one zero, their energies agreed within 0.13 meV per atom in nine of ten, but about one magnetic run in fifty ended in another state."}}, "run_times": {"relaxation_and_ground_state": ["The learned potential PET-MAD, first guess at the structure, which DFT may not use (15 atoms): 9 s on 4 vCPUs (AMD EPYC).", "Our DFT code, r²SCAN+rVV10 single point, 2 runs (15 atoms): 10 s (16 k-points) and 26 s (25 k-points, spin-polarised) on 4 vCPUs (Intel Xeon).", "Our DFT code, r²SCAN+rVV10 relaxation, 2 runs (15 atoms): 8 s (25 k-points, 6 steps) and 15 s (100 k-points, 2 steps) on 16 vCPUs (Intel Xeon).", "Our DFT code, r²SCAN+rVV10 single point with band energies (15 atoms, 25 k-points, bands at 38 k-points): 6 s on 16 vCPUs (Intel Xeon).", "Our DFT code, r²SCAN+rVV10 single point with band energies (15 atoms, 25 k-points, bands at 6 k-points): 14 s on 4 vCPUs (Intel Xeon).", "Our DFT code, r²SCAN+rVV10+SOC single point with band energies, 2 runs (15 atoms, 16 k-points): 8 s (with a search for the band edges over many further k-points) and 10 s (bands at 9 k-points) on 16 vCPUs (Intel Xeon).", "Together these used 16 vCPU-minutes."]}}